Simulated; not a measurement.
{"formula": "RbAlBr6", "space_group": "P1", "property": "orbital make-up of the electronic states", "method": {"name": "r²SCAN+rVV10, with Löwdin's projections of the states", "program": "our DFT code", "known_error": "In our tests on 61 crystals, our DFT code and VASP agreed within 0.05 eV on a centre and 1 point on a share nine times in ten, but another choice of orbitals often changes a share by 10 to 60% of itself, and typically moves a centre by 0.1 eV, or by 0.3 for an early metal's d and 0.7 for a metal's p."}, "notes": ["Our DFT code projects the states on free atoms' orbitals, made orthogonal by Löwdin's method, and our own script averages over energy, so counts and shares are approximate.", "A shell's centre is the mean energy of the middle 80% of its filled states, over all its element's atoms, and its marks are the means around their 10% and 90% points. Its count includes its share of the bonds, so a formally empty shell has one too.", "Energies are from the valence-band top, and states are counted down to −17 eV. A shell may have gaps between its marks, so its centre is a mean and needn't be a level. Weight in a distant band can pull a mark far out, and the centre too.", "The shares of the highest filled and the lowest empty state are means over any states that are degenerate with them. Those within 0.3 eV can differ, since a flatter band nearby can outweigh that state.", "The rest of the states lies in shells that aren't named, such as most elements' outer s, or in no orbital, as between the atoms. Most metals' empty p shells aren't projected on, so their neighbours' counts and shares take in part of that weight.", "These states are calculated without spin–orbit coupling, which would split Br 4p and Rb 4p.", "The remaining notes are on the crystal's structure and ground state.", "The gap of a halide in r²SCAN+rVV10 is typically 25 to 35% too narrow, by our tests."], "caution": "The crystal's structure or ground state is in some doubt; see the notes after the results.", "values": {"filled_shells": {"Rb 4p": {"electrons_per_atom": 6.0, "centre_eV": -9.35, "lower_mark_eV": -9.4, "upper_mark_eV": -9.3}, "Al 3p": {"electrons_per_atom": 1.6, "centre_eV": null, "lower_mark_eV": null, "upper_mark_eV": -1.9}, "Br 4p": {"electrons_per_atom": 5.3, "centre_eV": -1.49, "lower_mark_eV": -3.7, "upper_mark_eV": -0.2}}, "shares_within_0.3_eV_of_the_valence_band_top_percent": {"Br 4p": 99, "the rest": 1}, "shares_within_0.3_eV_of_the_conduction_band_bottom_percent": {"Br 4p": 95, "the rest": 5}, "shares_of_the_highest_filled_state_percent": {"Br 4p": 99, "the rest": 1}, "shares_of_the_lowest_empty_state_percent": {"Br 4p": 93, "the rest": 6}}, "structure": {"cell": {"a": 5.622, "b": 6.75, "c": 8.193, "alpha": 92.56, "beta": 73.79, "gamma": 69.39}, "sites": [["Rb", "1a", 0, 0, 0], ["Al", "1a", 0.0102, 0.138, 0.4947], ["Br", "1a", 0.1129, 0.3282, 0.6892], ["Br", "1a", 0.1332, 0.4884, 0.1393], ["Br", "1a", 0.3958, 0.9411, 0.271], ["Br", "1a", 0.537, 0.4733, 0.9317], ["Br", "1a", 0.8364, 0.9039, 0.6281], ["Br", "1a", 0.7027, 0.3817, 0.3883]], "relaxed_in": "r²SCAN+rVV10", "starting_structure": "a calculated one from the Open Quantum Materials Database"}, "ground_state": {"method": "r²SCAN+rVV10", "program": "our DFT code", "energy_above_hull_meV_per_atom": 26, "magnetic_order": "none"}, "notes_on_the_results": {"notes": ["Part of Al 3p lies far down, among the s bands, which pull its lower mark down to −13.8 eV, and can pull its centre too, which comes out at −6.47 eV, so neither is given as a value.", "The highest energy at which Rb 4p holds most of the states is −9.28 eV, and the next band begins 4.60 eV above that.", "The remaining notes are on the crystal's structure and ground state.", "The crystal's relaxation moved far from the starting structure."]}, "run_times": {"this_property": ["Our DFT code, r²SCAN+rVV10 single point with density of states (8 atoms, 80 k-points, 693-point k-mesh for the density of states): 95 s on 16 vCPUs (Intel Xeon)."]}}